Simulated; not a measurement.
{"material": "amorphous SiO₂/largely crystalline HfO₂ with an oxide layer of 75% Be and 25% Ca", "family": "dipole layers between amorphous silica and largely crystalline hafnia", "design": {"dopant": "Be", "codopant": "Ca", "share": 25}, "added_cations_1e14_per_cm2": {"Be": 5.44, "Ca": 1.81}, "method": "Learned potentials made this structure. NEP89 quenched the two films, and PET-MAD relaxed them, and then, with every mass set to 25 u, melted the middle of the stack at 5000 K, held it at 3200 K for 4.5 ps, cooled it to 1400 K in 9 ps and then to 100 K, and relaxed it. r²SCAN at 500 eV (PAW, Γ point, dipole correction) then relaxed it for up to 12 steps, towards 0.12 eV/Å. Atoms tagged 0 stayed where the potentials put them, and those tagged 2 moved as one body. The undoped stacks' and crystalline oxides' values were calculated beforehand in the DFT code, with the same PAW files. A threshold shift is the vacuum step of a blank, which is the same stack with a layer of HfO₂, less this stack's.", "check_against_measurements": "This method missed its check: for six elements, differences between mean shifts were 0.32 V off, where 0.25 was allowed and predicting no change gives 0.44. That supports a large change's direction, and not its size. The other quantities are unchecked. No measured shift was compared for Be. No measured shift was compared for Ca.", "limits": "There is no silicon channel, gate metal or fixed charge, and the layer was put at the interface by hand. The potentials have no explicit long-range electrostatics. PET-MAD's energies favour large dipoles more than r²SCAN's do, so it probably exaggerates differences between layers. The slab's free faces can set its gap. The melt's height is fixed by an assumed volume for each oxide, which the added thickness mostly repeats.", "note": "This is one small glass. Its step scatters from glass to glass by 0.6 to 1.2 V, depending on the layer, so only the mean of many is a prediction. A state's shares are as the DFT code divides it among the atoms, and another division would give other shares.", "zero_of_the_shifts": "The blank only adds HfO₂ to HfO₂, which should shift nothing, yet its vacuum step lies 0.26 ± 0.05 V from that of the stack with no layer, for an unknown cause. So the zero of these shifts is unsure by about that much, and those from the blank were mostly more negative than the measured ones. This layer's mean shift is negative from the blank and positive from the stack with no layer, so the calculation doesn't show which way it moves a threshold.", "threshold_shift_of_all_cells_V": {"mean": -0.222, "standard_error": 0.069, "cells": 128, "mean_from_the_stack_with_no_layer": 0.042}, "r2SCAN": {"vacuum_step_hafnia_less_silica_eV": -1.32, "slab_gap_eV": 4.178, "highest_filled_state_shares": {"O": 0.96, "Si": 0.0, "Hf": 0.04, "Ca": 0.0, "Be": 0.0}, "lowest_empty_state_shares": {"O": 0.5, "Si": 0.03, "Hf": 0.33, "Ca": 0.1, "Be": 0.05}, "threshold_shift_V": -0.505, "largest_force_left_eV_per_angstrom": 1.582, "dopants": {"Be": {"effective_coordination_number": 3.11, "oxygen_bond_angstrom": 1.573, "share_of_its_oxygens_on_Si": 0.47, "share_of_its_oxygens_on_Hf": 0.68}, "Ca": {"effective_coordination_number": 4.79, "oxygen_bond_angstrom": 2.355, "share_of_its_oxygens_on_Si": 0.5, "share_of_its_oxygens_on_Hf": 0.6}}, "Si_O_Si_bridges": 40, "oxygens_on_one_Si": 16, "O_O_bonds": 0}, "structure_from_the_learned_potentials": {"cell_angstrom": [10.5, 10.5, 28.0], "elements": "O Si O O O O O O Si Si O O O Si O O O Si O O Si O O O Si Si O Si Si Si Si O O O O O O Si Si O Si O Si O O O O O Si Si O O O Si O O O Si O O Si O Si O O Si Si O O O O O Hf O O O Hf O O O O O O O O O Hf O Hf O O O O O O O Hf O O O O O Hf O Hf O O O Hf O Hf Hf Hf O O O Hf O Hf Hf O O O Hf Hf O Hf O Hf O O Hf O O O Hf O Hf Hf Hf O Hf O O O Ca O Ca Be Be O Be Be O Be O O Be O O", "tags": "1100001100011111010100011011000110001000100101011100010010010101011010002121112222112222121221221112211112122222121211112112212221221111121221111111111111111111", "positions_angstrom": [[9.168, 4.985, 12.861], [0.805, 1.13, 9.377], [7.84, 9.416, 5.778], [8.157, 5.403, 7.567], [1.144, 0.239, 6.024], [3.814, 4.537, 5.765], [6.398, 8.543, 10.272], [6.351, 0.861, 9.962], [5.002, 1.686, 6.3], [2.759, 5.348, 6.728], [5.724, 2.92, 5.554], [3.277, 9.95, 12.394], [4.166, 9.815, 9.862], [2.864, 9.675, 10.798], [7.294, 3.633, 11.845], [5.3, 7.495, 12.418], [7.448, 3.324, 9.075], [8.257, 4.912, 11.514], [1.737, 1.59, 8.147], [1.026, 3.153, 12.827], [8.158, 5.497, 5.939], [0.932, 2.723, 5.826], [3.029, 6.828, 6.146], [9.112, 4.84, 10.1], [0.566, 8.003, 11.342], [9.995, 9.21, 8.83], [10.006, 8.311, 10.158], [1.819, 2.956, 11.376], [6.322, 9.556, 6.344], [4.019, 7.942, 6.762], [8.679, 4.283, 8.617], [5.204, 5.981, 10.168], [0.624, 9.076, 14.97], [1.177, 5.092, 6.626], [6.14, 9.698, 7.962], [0.122, 8.522, 5.782], [10.401, 0.84, 13.604], [4.744, 5.787, 8.624], [5.435, 4.437, 6.009], [9.903, 0.354, 8.88], [4.153, 4.924, 14.129], [5.652, 0.36, 5.683], [0.051, 3.935, 6.404], [5.058, 1.259, 13.138], [9.838, 3.474, 7.799], [5.036, 3.208, 10.178], [8.956, 8.503, 7.818], [1.631, 0.072, 10.282], [10.233, 9.73, 13.843], [6.078, 2.383, 9.279], [4.578, 7.365, 8.198], [5.369, 8.294, 5.93], [9.338, 4.465, 5.45], [6.068, 7.141, 11.047], [8.583, 6.984, 5.539], [2.973, 9.179, 6.671], [0.665, 2.422, 10.348], [1.333, 9.26, 6.628], [5.412, 1.902, 7.845], [2.982, 1.853, 11.638], [9.041, 8.372, 6.196], [2.144, 8.228, 10.937], [1.845, 1.586, 6.527], [7.411, 6.313, 11.421], [5.596, 4.886, 7.571], [3.463, 1.01, 12.941], [5.781, 9.874, 9.529], [3.397, 1.702, 6.117], [10.477, 9.007, 12.46], [3.217, 5.222, 8.31], [0.969, 8.95, 8.185], [6.674, 5.241, 5.31], [6.492, 7.812, 22.264], [2.501, 1.319, 14.165], [10.449, 6.073, 22.637], [0.048, 5.303, 15.13], [7.298, 8.911, 15.585], [3.479, 5.831, 19.01], [2.39, 9.569, 22.684], [5.195, 9.56, 22.633], [2.709, 4.314, 20.86], [10.49, 4.325, 20.674], [6.365, 9.756, 17.777], [4.744, 3.619, 15.005], [2.391, 6.063, 22.678], [7.965, 0.815, 20.873], [6.491, 0.812, 22.26], [7.637, 9.565, 22.69], [2.027, 4.425, 18.917], [10.496, 0.816, 20.677], [4.99, 6.224, 14.59], [10.441, 2.576, 22.628], [2.715, 0.814, 20.869], [0.996, 2.714, 18.233], [5.246, 7.806, 20.675], [7.968, 7.819, 20.879], [2.251, 0.932, 18.462], [5.558, 4.793, 17.714], [7.331, 7.391, 14.331], [5.238, 4.311, 20.667], [2.385, 2.568, 22.679], [8.508, 2.532, 19.088], [7.571, 0.786, 18.504], [7.561, 2.761, 14.541], [6.067, 2.925, 13.219], [10.498, 7.83, 20.684], [3.481, 9.789, 18.998], [7.962, 4.32, 20.867], [3.829, 6.063, 21.151], [7.632, 2.565, 22.679], [9.08, 6.069, 21.163], [1.241, 4.317, 22.257], [4.428, 3.007, 17.091], [5.244, 0.808, 20.672], [2.838, 8.632, 16.209], [5.194, 6.056, 22.629], [7.199, 7.975, 18.697], [8.356, 0.662, 16.693], [0.561, 3.96, 16.566], [0.713, 5.122, 13.269], [5.19, 2.564, 22.626], [8.631, 9.936, 14.351], [8.27, 6.052, 19.037], [1.247, 7.819, 22.267], [1.242, 0.818, 22.262], [0.423, 5.428, 18.07], [3.831, 9.564, 21.156], [7.637, 6.062, 22.688], [9.075, 2.569, 21.154], [6.249, 2.364, 17.89], [10.447, 9.577, 22.648], [3.826, 2.565, 21.149], [3.49, 2.808, 18.996], [4.713, 4.367, 12.647], [8.452, 9.54, 19.126], [8.951, 1.468, 15.03], [5.367, 9.158, 15.347], [6.487, 4.313, 22.255], [4.372, 9.278, 17.258], [9.084, 9.569, 21.168], [2.716, 7.817, 20.872], [7.294, 4.077, 18.584], [2.592, 4.162, 16.867], [8.041, 7.663, 16.946], [3.766, 1.078, 17.049], [8.286, 5.469, 15.022], [2.604, 4.296, 11.036], [3.516, 8.195, 14.122], [9.397, 5.608, 18.028], [5.976, 7.046, 13.729], [5.294, 7.492, 17.914], [1.062, 1.888, 13.983], [4.167, 4.114, 11.077], [0.152, 2.479, 15.318], [4.723, 6.067, 18.126], [1.159, 10.414, 17.303], [0.611, 6.549, 11.967], [1.465, 9.372, 16.228], [2.615, 5.349, 14.025], [8.714, 4.47, 17.129]]}, "structure_after_r2SCAN": {"cell_angstrom": [10.5, 10.5, 28.0], "elements": "O Si O O O O O O Si Si O O O Si O O O Si O O Si O O O Si Si O Si Si Si Si O O O O O O Si Si O Si O Si O O O O O Si Si O O O Si O O O Si O O Si O Si O O Si Si O O O O O Hf O O O Hf O O O O O O O O O Hf O Hf O O O O O O O Hf O O O O O Hf O Hf O O O Hf O Hf Hf Hf O O O Hf O Hf Hf O O O Hf Hf O Hf O Hf O O Hf O O O Hf O Hf Hf Hf O Hf O O O Ca O Ca Be Be O Be Be O Be O O Be O O", "tags": "1100001100011111010100011011000110001000100101011100010010010101011010002121112222112222121221221112211112122222121211112112212221221111121221111111111111111111", "positions_angstrom": [[9.23, 5.017, 12.825], [0.79, 1.155, 9.361], [7.84, 9.416, 5.778], [8.157, 5.403, 7.567], [1.144, 0.239, 6.024], [3.814, 4.537, 5.765], [6.422, 8.612, 10.26], [6.375, 0.907, 9.951], [5.002, 1.686, 6.3], [2.759, 5.348, 6.728], [5.724, 2.92, 5.554], [3.368, 10.146, 12.342], [4.178, 9.905, 9.813], [2.903, 9.789, 10.779], [7.326, 3.749, 11.8], [5.35, 7.573, 12.383], [7.448, 3.324, 9.075], [8.309, 5.004, 11.481], [1.737, 1.59, 8.147], [1.048, 3.169, 12.618], [8.158, 5.497, 5.939], [0.932, 2.723, 5.826], [3.029, 6.828, 6.146], [9.154, 4.877, 10.072], [0.65, 8.14, 11.379], [9.995, 9.21, 8.83], [10.052, 8.37, 10.198], [1.883, 3.063, 11.213], [6.322, 9.556, 6.344], [4.019, 7.942, 6.762], [8.679, 4.283, 8.617], [5.266, 6.028, 10.149], [1.288, 9.196, 14.903], [1.177, 5.092, 6.626], [6.14, 9.698, 7.962], [0.122, 8.522, 5.782], [10.809, 0.953, 13.74], [4.744, 5.787, 8.624], [5.435, 4.437, 6.009], [9.903, 0.354, 8.88], [4.213, 4.877, 14.162], [5.652, 0.36, 5.683], [0.051, 3.935, 6.404], [5.262, 1.385, 12.922], [9.838, 3.474, 7.799], [5.049, 3.3, 10.111], [8.956, 8.503, 7.818], [1.618, 0.134, 10.3], [10.652, 9.858, 13.972], [6.07, 2.412, 9.263], [4.578, 7.365, 8.198], [5.369, 8.294, 5.93], [9.338, 4.465, 5.45], [6.111, 7.201, 11.016], [8.583, 6.984, 5.539], [2.973, 9.179, 6.671], [0.694, 2.513, 10.233], [1.333, 9.26, 6.628], [5.412, 1.902, 7.845], [3.083, 1.977, 11.446], [9.041, 8.372, 6.196], [2.222, 8.338, 10.951], [1.845, 1.586, 6.527], [7.488, 6.411, 11.384], [5.596, 4.886, 7.571], [3.652, 1.23, 12.771], [5.8, 9.931, 9.516], [3.397, 1.702, 6.117], [10.589, 9.184, 12.521], [3.217, 5.222, 8.31], [0.969, 8.95, 8.185], [6.674, 5.241, 5.31], [7.003, 8.197, 22.18], [2.829, 1.658, 14.058], [10.959, 6.458, 22.553], [0.183, 5.734, 15.038], [7.552, 8.95, 15.433], [4.043, 6.221, 18.925], [2.901, 9.954, 22.6], [5.706, 9.946, 22.55], [3.22, 4.699, 20.776], [11.0, 4.71, 20.59], [7.037, 10.125, 17.375], [5.199, 3.756, 15.008], [2.902, 6.449, 22.594], [8.476, 1.2, 20.789], [7.002, 1.198, 22.176], [8.148, 9.951, 22.606], [2.548, 4.814, 18.811], [11.006, 1.201, 20.593], [4.775, 6.382, 14.508], [10.952, 2.962, 22.544], [3.226, 1.199, 20.785], [1.569, 3.137, 17.941], [5.756, 8.191, 20.592], [8.478, 8.204, 20.796], [2.726, 1.312, 18.371], [6.136, 5.177, 17.638], [7.327, 7.339, 14.298], [5.749, 4.696, 20.584], [2.896, 2.954, 22.595], [9.036, 2.903, 19.068], [8.152, 1.166, 18.412], [7.838, 2.77, 14.489], [6.257, 3.017, 13.25], [11.008, 8.215, 20.6], [4.01, 10.198, 18.923], [8.472, 4.705, 20.783], [4.34, 6.448, 21.067], [8.143, 2.951, 22.595], [9.59, 6.454, 21.08], [1.752, 4.703, 22.173], [5.014, 3.351, 17.116], [5.755, 1.193, 20.589], [3.35, 8.929, 16.356], [5.705, 6.442, 22.545], [7.818, 8.279, 18.545], [9.272, 1.359, 16.891], [1.356, 4.455, 16.244], [0.737, 5.139, 13.223], [5.701, 2.949, 22.542], [9.105, 10.078, 14.67], [8.919, 6.442, 18.95], [1.758, 8.204, 22.183], [1.752, 1.203, 22.178], [0.995, 5.782, 17.839], [4.341, 9.95, 21.072], [8.148, 6.447, 22.604], [9.586, 2.954, 21.07], [6.803, 2.705, 17.864], [10.958, 9.962, 22.564], [4.336, 2.95, 21.066], [3.98, 3.149, 18.935], [4.755, 4.39, 12.659], [8.948, 9.886, 19.013], [9.421, 1.745, 15.074], [5.647, 9.435, 15.162], [6.998, 4.698, 22.172], [4.902, 9.742, 17.176], [9.594, 9.954, 21.084], [3.226, 8.202, 20.788], [7.864, 4.442, 18.539], [3.308, 4.62, 16.836], [8.511, 7.8, 16.776], [4.287, 1.419, 16.967], [8.46, 5.536, 15.054], [2.661, 4.437, 10.987], [3.7, 8.592, 14.172], [9.955, 5.921, 17.847], [5.943, 7.061, 13.708], [5.881, 7.906, 17.832], [1.371, 2.168, 13.881], [4.222, 4.174, 11.075], [0.534, 2.991, 15.099], [5.286, 6.464, 18.03], [1.652, 10.75, 17.234], [0.752, 6.692, 12.086], [1.974, 9.612, 16.271], [2.554, 4.709, 14.322], [9.19, 4.777, 17.099]]}, "run_times": ["melt and quench of 2 cells with the learned potential PET-MAD, 64 runs (160 atoms): 3,147 to 11,234 s each on 4 vCPUs (AMD EPYC, Intel Xeon).", "r²SCAN relaxation, 128 runs (160 atoms): 100 to 1,109 s each on 16 vCPUs (AMD EPYC, Intel Xeon).", "HSE06 single point, 4 runs (160 atoms): 388 to 697 s each on 16 vCPUs (AMD EPYC, Intel Xeon)."]}